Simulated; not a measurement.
{"formula": "C15H10O3", "space_group": "Cc", "property": "band gap", "method": {"name": "HSE06, without phonons or spin–orbit coupling, but for the values that name the coupling", "program": "dft", "known_error": ""}, "notes": ["HSE06's band edges were sought on its k-mesh, at points where the ground state's bands lie at or near their edges, and where its own levels pointed to a narrower gap. So a place that symmetry doesn't fix is usually taken from those bands, and is only rough.", "Coordinates of k are in the reciprocal axes of the conventional cell."], "structure": {"cell": {"a": 5.037, "b": 20.94, "c": 10.049, "beta": 96.19}, "sites": [["C", "4a", 0, 0.0146, 0], ["C", "4a", 0.0119, 0.4342, 0.2751], ["C", "4a", 0.0681, 0.3489, 0.8472], ["C", "4a", 0.1333, 0.2981, 0.7674], ["C", "4a", 0.1418, 0.3267, 0.3508], ["C", "4a", 0.15, 0.1217, 0.0605], ["C", "4a", 0.1576, 0.3763, 0.2639], ["C", "4a", 0.1708, 0.0128, 0.9005], ["C", "4a", 0.2266, 0.2156, 0.431], ["C", "4a", 0.2909, 0.2668, 0.3506], ["C", "4a", 0.3231, 0.1188, 0.9617], ["C", "4a", 0.3336, 0.065, 0.8802], ["C", "4a", 0.3649, 0.1583, 0.4295], ["C", "4a", 0.4981, 0.2594, 0.2696], ["C", "4a", 0.4881, 0.4299, 0.5787], ["H", "4a", 0.0637, 0.2207, 0.4919], ["H", "4a", 0.0569, 0.2011, 0.7098], ["H", "4a", 0.1738, 0.394, 0.847], ["H", "4a", 0.1473, 0.1644, 0.121], ["H", "4a", 0.1805, 0.0289, 0.3373], ["H", "4a", 0.2258, 0.4721, 0.0897], ["H", "4a", 0.3116, 0.1188, 0.4913], ["H", "4a", 0.2908, 0.3031, 0.7029], ["H", "4a", 0.2874, 0.3727, 0.1853], ["H", "4a", 0.3495, 0.4287, 0.6541], ["O", "4a", 0.0311, 0.4813, 0.2], ["O", "4a", 0.3493, 0.4634, 0.0188], ["O", "4a", 0.4797, 0.1712, 0.9484]], "relaxed_in": "r²SCAN+rVV10", "starting_structure": "a measured one from the Crystallography Open Database"}, "values": {"band_gap_eV": 2.96, "gap_type": "direct", "valence_top_at": "near k = (0.51, 0.09, −0.1)", "conduction_bottom_at": "near k = (0.51, 0.09, −0.1)", "least_direct_gap_eV": 2.96, "band_gap_with_spin_orbit_eV": 2.96}, "ground_state": {"method": "r²SCAN+rVV10", "program": "dft", "energy_above_hull_meV_per_atom": 215, "band_gap_eV": 2.27, "magnetic_order": "none"}, "notes_on_the_results": {"notes": ["The valence bands are as high at the zone-boundary point k = (0.5, 0.5, 0), to within 0.01 eV.", "Spin–orbit coupling doesn't change the gap in r²SCAN on this structure, and so is taken not to change HSE06's.", "The remaining notes are on the crystal's structure and ground state.", "Its volume ends 7% smaller than in the measured structure from which it began. The calculation leaves out thermal and zero-point expansion."]}, "run_times": {"this_property": ["HSE06 single point with band energies (56 atoms, 20 k-points, bands at 6 k-points): 41 s on 16 vCPUs (AMD EPYC).", "r²SCAN single point, 2 runs (56 atoms): 12 s (20 k-points) and 18 s (80 k-points) on 16 vCPUs.", "r²SCAN single point with band energies, 3 runs (56 atoms, 20 k-points): from 15 s (bands at 35 k-points) to 36 s (bands at 45 k-points) on 16 vCPUs, summing to 74 s.", "r²SCAN+SOC single point with band energies (56 atoms, 20 k-points, with a search for the band edges over many further k-points): 2.6 min on 16 vCPUs (Intel Xeon).", "Together these used 80 vCPU-minutes.", "Of these, the runs added for a study of the band edges with spin–orbit coupling (methods run: r²SCAN, r²SCAN+SOC) used 69 vCPU-minutes.", "A calculation may also rest on runs that weren't added for it."]}}